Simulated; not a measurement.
{"formula": "YCuIn", "space_group": "P-62m", "property": "surface energy and work function", "of": {"face": "(1 0 -1 0)", "terminations": ["In, with Cu at 0.51 Å beneath it as cut", "YCuIn, with In at 1.66 Å beneath it as cut"]}, "method": {"name": "r²SCAN on a slab", "program": "dft", "known_error": "In our r²SCAN tests, work functions were 0.2 eV too low on average and up to 0.7 (37 faces of 16 crystals), and five elements' mean surface energies within 21% of measurement; compounds' are untested."}, "notes": ["The surface stress is rough: in our test on one face of a metal, it went from 0.8 to 1.9 N/m with the mesh and the thickness.", "The slab's two sides differ, so its energy and stress are their means, and any pair of numbers is in the order of the terminations.", "The slab is bare and stoichiometric. A learned potential (PET-OMat) chose its cut and starting positions, from which r²SCAN relaxed it, with its middle held. A reconstruction may have been missed, and no other thickness was tried."], "structure": {"cell": {"a": 7.488, "c": 3.878}, "sites": [["Y", "3f", 0.4096, 0, 0], ["Cu", "1a", 0, 0, 0], ["Cu", "2d", "1/3", "2/3", 0.5], ["In", "3g", 0.7449, 0, 0.5]], "relaxed_in": "r²SCAN", "starting_structure": "a calculated one from the Materials Project", "slab": {"atoms": 18, "thickness_A": 13.0, "surface_cell": {"a": 3.88, "b": 7.49, "gamma": 90.0}}}, "values": {"mean_surface_energy_J_per_m2": 1.4, "work_function_eV": [4.35, 3.95], "mean_tensile_surface_stress_averaged_over_directions_N_per_m": 0.9, "outer_atoms_move_out_from_slab_middle_A": [{"In": 0.06}, {"In": 0.16, "Cu": -0.16, "Y": -0.13}]}, "ground_state": {"method": "r²SCAN", "program": "dft", "energy_above_hull_meV_per_atom": 0, "magnetic_order": "none"}, "notes_on_the_results": {"notes": ["The cut breaks 13.8 Y–In (3.31 Å), 10.3 Cu–In (2.72 to 2.83 Å), 10.3 Y–Cu (2.98 to 3.07 Å) and 6.9 In–In (3.31 Å) bonds per nm², for the two new faces together.", "Another cut of this face gives 1.41 J/m²."]}, "run_times": {"this_property": ["The learned potential PET-OMat, first guess at the structure, which DFT may not use (9 atoms): 8 s on 4 vCPUs (Intel Xeon).", "The learned potential PET-OMat, screening and relaxations of candidate slabs, 3 runs (at most 112 atoms): from 24 s (1 face) to 2.5 min (10 faces) on 16 vCPUs, summing to 3.5 min.", "r²SCAN relaxation in a fixed cell (36 atoms, 25 k-points, cell with vacuum, 5 steps): 88 s on 16 vCPUs (Intel Xeon).", "r²SCAN single point, 4 runs: from 34 s (9 atoms, 1,088 k-points) to 3.1 min (36 atoms, 49 k-points, cell with vacuum) on 4 vCPUs, summing to 6.8 min.", "r²SCAN relaxation in a fixed cell, 3 runs (cell with vacuum): from 22 s (27 atoms, 25 k-points, 5 steps) to 59 s (36 atoms, 30 k-points, 4 steps) on 16 vCPUs (AMD EPYC), summing to 1.9 min.", "r²SCAN single point, 4 runs: from 24 s (27 atoms, 64 k-points, cell with vacuum) to 82 s (36 atoms, 56 k-points, cell with vacuum) on 16 vCPUs (AMD EPYC), summing to 3.2 min.", "Together these used 3.1 vCPU-hours.", "These runs were for 4 cuts of its faces together."]}}